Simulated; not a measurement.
{"formula": "La3P2Te", "space_group": "P-3m1", "property": "orbital make-up of the electronic states", "method": {"name": "r²SCAN+rVV10, with Löwdin's projections of the states", "program": "our DFT code", "known_error": "In our tests on 61 crystals, our DFT code and VASP agreed within 0.05 eV on a centre and 1 point on a share nine times in ten, but another choice of orbitals often changes a share by 10 to 60% of itself, and typically moves a centre by 0.1 eV, or by 0.3 for an early metal's d and 0.7 for a metal's p."}, "notes": ["Our DFT code projects the states on free atoms' orbitals, made orthogonal by Löwdin's method, and our own script averages over energy, so counts and shares are approximate.", "A shell's centre is the mean energy of the middle 80% of its filled states, over all its element's atoms, and its marks are the means around their 10% and 90% points. Its count includes its share of the bonds, so a formally empty shell has one too.", "Energies are from the Fermi level, and states are counted down to −12 eV, or −17 for La 5d, P 3p, Te 5s and Te 5p. A shell may have gaps between its marks, so its centre is a mean and needn't be a level. Weight in a distant band can pull a mark far out, and the centre too.", "Densities of states are of both spins, and are converged to about 5%, except beside narrow peaks and in dips. Those at the Fermi level are averaged over about 0.1 eV, so beside a steep edge they take in its tail.", "The rest of the states lies in shells that aren't named, such as most elements' outer s, or in no orbital, as between the atoms. Most metals' empty p shells aren't projected on, so their neighbours' counts and shares take in part of that weight.", "The d shell of La is wide enough to take in part of the neighbours' states, so its weight in the filled states and at the Fermi level can be too high.", "The f shell of La is empty in the free atom, so its count is mixed in from other states, and its weight in the filled states and at the Fermi level depends much on the projection.", "These states are calculated without spin–orbit coupling, which would split Te 5p."], "values": {"filled_shells": {"La 5d": {"electrons_per_atom": 2.0, "centre_eV": null, "lower_mark_eV": null, "upper_mark_eV": -0.8}, "La 4f": {"electrons_per_atom": 0.2, "centre_eV": -2.31, "lower_mark_eV": -5.3, "upper_mark_eV": -0.8}, "P 3p": {"electrons_per_atom": 3.8, "centre_eV": -2.48, "lower_mark_eV": -3.4, "upper_mark_eV": -2.0}, "Te 5s": {"electrons_per_atom": 1.6, "centre_eV": -11.78, "lower_mark_eV": -12.0, "upper_mark_eV": -11.5}, "Te 5p": {"electrons_per_atom": 4.5, "centre_eV": -3.47, "lower_mark_eV": -4.4, "upper_mark_eV": -2.2}}, "states_at_the_fermi_level_per_eV_per_atom": 0.26, "mean_states_per_eV_per_atom_in_ranges_from_the_fermi_level": {"−1.5 to 0 eV": 0.11, "−0.3 to 0 eV": 0.25, "0 to 0.3 eV": 0.32, "0 to 1.5 eV": 0.69}, "shares_at_the_fermi_level_percent": {"La 5d": 79, "La 4f": 9, "P 3p": 5, "Te 5p": 3, "the rest": 4}, "states_at_the_fermi_level_per_eV_per_atom_of_its_element": {"La 5d": 0.41, "La 4f": 0.049, "P 3p": 0.039, "Te 5s": 0.001, "Te 5p": 0.045}}, "structure": {"cell": {"a": 4.333, "c": 10.893}, "sites": [["La", "1a", 0, 0, 0], ["La", "2d", "1/3", "2/3", 0.3038], ["P", "2d", "1/3", "2/3", 0.8395], ["Te", "1b", 0, 0, 0.5]], "relaxed_in": "r²SCAN+rVV10", "starting_structure": "a calculated one from the Open Quantum Materials Database"}, "ground_state": {"method": "r²SCAN+rVV10", "program": "our DFT code", "energy_above_hull_meV_per_atom": 0, "magnetic_order": "none"}, "notes_on_the_results": {"notes": ["Part of La 5d lies far down, among the s bands, which pull its lower mark down to −8.4 eV, and can pull its centre too, which comes out at −3.02 eV, so neither is given as a value.", "Within 1.5 eV of the Fermi level the density of states, per eV and atom and averaged over about 0.1 eV, is highest (1.40) at the upper end of that range. Unaveraged, it is under 0.002, as in a gap or a very light band, from about −1.47 to −0.97 eV."]}, "run_times": {"this_property": ["Our DFT code, r²SCAN+rVV10 single point with density of states (6 atoms, 400 k-points, 1,944-point k-mesh for the density of states): 13 s on 16 vCPUs (AMD EPYC)."]}}